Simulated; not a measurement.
{"formula": "Sr4BiSbO", "space_group": "I4mm", "property": "Bader charges", "method": {"name": "r²SCAN+rVV10, with Bader's analysis of the density", "program": "our DFT code", "known_error": "In our tests on over 100 crystals, our DFT code's and VASP's mean charges of an element differed by 0.01 e in the median, and by about 0.3 e at most, in perchlorates, where our DFT code's match a calculation with all the electrons."}, "notes": ["Sites are numbered by element in the order of the structure's list, and are given only where an element's atoms differ by 0.05 e or more.", "A Bader charge is not an oxidation state: in a salt it's usually smaller, and in an alloy it also counts how the atoms share the space.", "Our own script averages the atoms' charges, and gives any maximum of the density on a bond between two like atoms of a non-metal or metalloid to those atoms.", "The values leave out spin–orbit coupling.", "The remaining notes are on the crystal's structure and ground state.", "Without spin–orbit coupling, the gap in r²SCAN+rVV10 of a compound of Pb, Bi or Po can be far wider than the real one, as it is in PbTe and Bi₂Te₃.", "With spin–orbit coupling a gap in r²SCAN+rVV10 is usually too narrow, so it needn't be nearer the real one than the gap without."], "values": {"mean_charges_e": {"Sr": 1.41, "Bi": -2.04, "Sb": -2.05, "O": -1.55}, "charges_of_unlike_sites_e": {"Sr1": 1.44, "Sr2": 1.41, "Sr3": 1.39}, "mean_basin_volumes_Å3": {"Sr": 20.6, "Bi": 59.8, "Sb": 56.1, "O": 17.5}}, "structure": {"cell": {"a": 4.967, "c": 17.503}, "sites": [["Sr", "2a", 0, 0, 0], ["Sr", "2a", 0, 0, 0.3391], ["Sr", "4b", 0, 0.5, 0.1612], ["Bi", "2a", 0, 0, 0.8021], ["Sb", "2a", 0, 0, 0.5263], ["O", "2a", 0, 0, 0.1493]], "relaxed_in": "r²SCAN+rVV10", "starting_structure": "a calculated one, made by putting other elements into a structure from the Materials Project or the Crystallography Open Database and relaxing it with the learned potential PET-OMat"}, "ground_state": {"method": "r²SCAN+rVV10", "program": "our DFT code", "energy_above_hull_meV_per_atom": 0, "magnetic_order": "none"}, "run_times": {"this_property": ["Our DFT code, r²SCAN+rVV10 single point with Bader charges (7 atoms, 243 k-points): 15 s on 4 vCPUs (AMD EPYC)."]}}